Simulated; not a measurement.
{"formula": "V2AlC", "space_group": "P6_3/mmc", "property": "the optical frequencies, with the atoms that move in each", "method": {"name": "lattice dynamics at Γ, starting from the crystal as relaxed in r²SCAN+D4", "program": "our DFT code", "run_in": "r²SCAN+D4", "as_run": ["Our DFT code calculated the vibrations at Γ from displacements in r²SCAN+D4, for the relaxed crystal."], "in_general": "The harmonic frequencies at the zone centre of the primitive cell are calculated in the ground state's own method and magnetic order, for a metal or an insulator. They leave out the longitudinal shift, anharmonicity and the rest of the zone, so they can't show that a crystal is stable. Against 15 or more crystals' measurements, r²SCAN's and HSE06's highest frequency was typically 2 or 3% off, more if soft. Our DFT code gives the force constants, or VASP the forces on displaced atoms, from which our own scripts take them. The scripts impose the crystal's symmetry and the acoustic sum rule, and find the modes."}, "notes": ["Our DFT code calculated the vibrations at Γ from displacements in r²SCAN+D4, for the relaxed crystal."], "structure": {"cell": {"a": 2.878, "c": 13.08}, "sites": [["V", "4f", "1/3", "2/3", 0.5858], ["Al", "2c", "1/3", "2/3", 0.25], ["C", "2a", 0, 0, 0]], "relaxed_in": "r²SCAN+D4", "starting_structure": "a calculated one from the Materials Project"}, "values": {"lowest_optical_vibration_at_Γ_in_cm⁻¹": 113, "highest_vibration_at_Γ_without_the_longitudinal_shift_in_cm⁻¹": 706}, "notes_on_the_results": {"notes": ["Optical vibrations at Γ in cm⁻¹, each with the element that has the largest share of its kinetic energy: 113 (×2, 90% V), 164 (×2, 86% Al), 170 (90% V), 201 (×2, 81% Al), 259 (×2, 100% V), 261 (×2, 86% V), 270 (64% Al), 365 (81% Al), 370 (100% V), 406 (64% V), 667 (90% C), 668 (90% C), 705 (×2, 90% C), 706 (×2, 90% C).", "Each element's frequency in cm⁻¹, if one of its atoms moved in every primitive cell, all in step, with the other atoms held, as a root mean square over sites and directions: V 275, Al 240 and C 658. That leaves out the forces between an atom and its own copies, the nearest 2.9 Å away, so an atom that moved alone could be far faster. The root mean square of all the frequencies at Γ, with the three acoustic ones as zero, is 400 cm⁻¹."]}, "run_times": {"this_calculation": ["Our DFT code, r²SCAN+D4 finite-difference Γ-point phonons with their ground state (8 atoms, 1,156 k-points): 62 s on 16 vCPUs (Intel Xeon)."]}}